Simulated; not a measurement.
{"series": "Crystals of M2(acac)2(OiPr)6 (acac is CC(=O)C=C(C)[O-]; OiPr is CC(C)[O-])", "what_changes": "the metal M, or the crystal's form", "about": "These values are gathered from the members' own records, and the series may have further members that aren't given here. A pair of members is compared in the methods that have both. The methods disagree on it if two put it in opposite orders, each by more than any stated margin, and it's otherwise too close to tell if one is within that margin. Signs are counted likewise. A percentage is null where the mean size is within the margin. Agreement between methods doesn't show that they're right.", "quantities": [{"quantity": "the static energy of sublimation, in kJ/mol", "methods_and_checks": ["Plane-wave PAW DFT in VASP 6.6.1, at 520 eV, without spin–orbit coupling. rev-vdW-DF2 relaxed the crystal, with its cell and in its starting symmetry unless a mode at Γ proved clearly unstable, and the free molecule. r²SCAN-D4, r²SCAN+rVV10 and, in all but the dearest crystals, PBE0-D4 are single points on those structures. The compound is taken to stay this crystal and to evaporate whole: melting, other crystal forms, the loss of a ligand and decomposition weren't calculated, so a value doesn't show that it can be sublimed. In a check against measurements, rev-vdW-DF2 met our marks for enthalpies and temperatures, but missed our mark for changes between like compounds. They're mostly halides, carbonyls, cyclopentadienyls and β-diketonates, with no amide or alkoxide. Some vibrations, single points and gases' shapes were redone after its first scores. On 69 measured crystals the enthalpy's mean error was 13% in rev-vdW-DF2, 13% in r²SCAN-D4, 19% in r²SCAN+rVV10 and 11% in PBE0-D4, with biases of +8%, +3%, +17% and +3%. Part of that is the measurements', as two of one compound differ by 13% on average, in the 39 that have several. In rev-vdW-DF2 the change between 92 like pairs was off by 14 kJ/mol (81% of its mean size), with the right sign in 40 of the 53 changes of 10 kJ/mol or more. On 29, the kelvins at which a measured pressure is reached were off by 8%, 12%, 8% and 12%, in that order of methods, and the pressures by a mean 1.0, 1.6, 1.0 and 1.7 powers of ten. For the 16 metal-organics, hypothetical packings included, log10 of the calculated pressure over the measured one averaged +1.2, +1.9, +0.1 and +2.4, and 9 M(acac)3's entropies of sublimation were 12 to 20% too high, which r²SCAN+rVV10's high enthalpies offset. Hypothetical packings were off by 24% in 25 enthalpies and 15% in 6 temperatures, in rev-vdW-DF2. The worst temperature, ZrBr4's, was off by -44%."], "members": [{"member": "Ti2(acac)2(OiPr)6 in P-1, hypothetical, packed as its analogue in COD 7111333", "note": "Free TiC14H28O5 (the monomer) has 1 mode under 15 cm⁻¹ in size. Unless it's only a group's turning, such a mode swings too far in the harmonic model, and each may overstate the pressure two to four times.", "rev-vdW-DF2": 153.6, "r²SCAN-D4": 130.3, "r²SCAN+rVV10": 159.9, "PBE0-D4": 122.8}, {"member": "Zr2(acac)2(OiPr)6 in P-1, COD 7111333", "note": "The relaxed volume is unusually far from the measured one.", "rev-vdW-DF2": 165.5, "r²SCAN-D4": 142.5, "r²SCAN+rVV10": 171.9, "PBE0-D4": 134.6}, {"member": "Hf2(acac)2(OiPr)6 in P-1, hypothetical, packed as its analogue in COD 7111333", "rev-vdW-DF2": 167.3, "r²SCAN-D4": 144.1, "r²SCAN+rVV10": 174.7, "PBE0-D4": 135.5}], "agreement": {"margin": 2.0, "all methods": {"on_each_member's_sign": {"agree": 3, "disagree": 0}, "on_each_pair's_order": {"agree": 2, "disagree": 0, "too_close_to_tell": 1}}, "r²SCAN-D4 against rev-vdW-DF2": {"on_each_member's_sign": {"agree": 3, "disagree": 0}, "on_each_pair's_order": {"agree": 2, "disagree": 0, "too_close_to_tell": 1}, "mean_difference": -23.2, "mean_absolute_difference_as_percent_of_the_mean_size": 14.3, "mean_absolute_difference_in_changes_between_members_as_percent_of_their_mean_size": 2.2}, "r²SCAN+rVV10 against rev-vdW-DF2": {"on_each_member's_sign": {"agree": 3, "disagree": 0}, "on_each_pair's_order": {"agree": 2, "disagree": 0, "too_close_to_tell": 1}, "mean_difference": 6.7, "mean_absolute_difference_as_percent_of_the_mean_size": 4.1, "mean_absolute_difference_in_changes_between_members_as_percent_of_their_mean_size": 8.0}, "PBE0-D4 against rev-vdW-DF2": {"on_each_member's_sign": {"agree": 3, "disagree": 0}, "on_each_pair's_order": {"agree": 2, "disagree": 0, "too_close_to_tell": 1}, "mean_difference": -31.2, "mean_absolute_difference_as_percent_of_the_mean_size": 19.2, "mean_absolute_difference_in_changes_between_members_as_percent_of_their_mean_size": 7.3}}}, {"quantity": "the temperature at which the crystal's vapour pressure is 133 Pa, in K", "methods_and_checks": ["Plane-wave PAW DFT in VASP 6.6.1, at 520 eV, without spin–orbit coupling. rev-vdW-DF2 relaxed the crystal, with its cell and in its starting symmetry unless a mode at Γ proved clearly unstable, and the free molecule. r²SCAN-D4, r²SCAN+rVV10 and, in all but the dearest crystals, PBE0-D4 are single points on those structures. The compound is taken to stay this crystal and to evaporate whole: melting, other crystal forms, the loss of a ligand and decomposition weren't calculated, so a value doesn't show that it can be sublimed. Every method shares rev-vdW-DF2's harmonic vibrations. The crystal has no thermal expansion or disorder, which overstates the entropy of sublimation and the pressure. The gas is ideal, with one conformer and any mirror image. Above its melting point the real pressure is the liquid's, which is lower. In a check against measurements, rev-vdW-DF2 met our marks for enthalpies and temperatures, but missed our mark for changes between like compounds. They're mostly halides, carbonyls, cyclopentadienyls and β-diketonates, with no amide or alkoxide. Some vibrations, single points and gases' shapes were redone after its first scores. On 69 measured crystals the enthalpy's mean error was 13% in rev-vdW-DF2, 13% in r²SCAN-D4, 19% in r²SCAN+rVV10 and 11% in PBE0-D4, with biases of +8%, +3%, +17% and +3%. Part of that is the measurements', as two of one compound differ by 13% on average, in the 39 that have several. In rev-vdW-DF2 the change between 92 like pairs was off by 14 kJ/mol (81% of its mean size), with the right sign in 40 of the 53 changes of 10 kJ/mol or more. On 29, the kelvins at which a measured pressure is reached were off by 8%, 12%, 8% and 12%, in that order of methods, and the pressures by a mean 1.0, 1.6, 1.0 and 1.7 powers of ten. For the 16 metal-organics, hypothetical packings included, log10 of the calculated pressure over the measured one averaged +1.2, +1.9, +0.1 and +2.4, and 9 M(acac)3's entropies of sublimation were 12 to 20% too high, which r²SCAN+rVV10's high enthalpies offset. Hypothetical packings were off by 24% in 25 enthalpies and 15% in 6 temperatures, in rev-vdW-DF2. The worst temperature, ZrBr4's, was off by -44%."], "members": [{"member": "Ti2(acac)2(OiPr)6 in P-1, hypothetical, packed as its analogue in COD 7111333", "note": "Free TiC14H28O5 (the monomer) has 1 mode under 15 cm⁻¹ in size. Unless it's only a group's turning, such a mode swings too far in the harmonic model, and each may overstate the pressure two to four times.", "rev-vdW-DF2": 364.0, "r²SCAN-D4": 337.0, "r²SCAN+rVV10": 402.0, "PBE0-D4": 297.0}, {"member": "Zr2(acac)2(OiPr)6 in P-1, COD 7111333", "note": "The relaxed volume is unusually far from the measured one.", "rev-vdW-DF2": 422.0, "r²SCAN-D4": 363.0, "r²SCAN+rVV10": 439.0, "PBE0-D4": 342.0}, {"member": "Hf2(acac)2(OiPr)6 in P-1, hypothetical, packed as its analogue in COD 7111333", "rev-vdW-DF2": 422.0, "r²SCAN-D4": 362.0, "r²SCAN+rVV10": 441.0, "PBE0-D4": 340.0}], "agreement": {"margin": 5.0, "all methods": {"on_each_member's_sign": {"agree": 3, "disagree": 0}, "on_each_pair's_order": {"agree": 2, "disagree": 0, "too_close_to_tell": 1}}, "r²SCAN-D4 against rev-vdW-DF2": {"on_each_member's_sign": {"agree": 3, "disagree": 0}, "on_each_pair's_order": {"agree": 2, "disagree": 0, "too_close_to_tell": 1}, "mean_difference": -48.7, "mean_absolute_difference_as_percent_of_the_mean_size": 12.1, "mean_absolute_difference_in_changes_between_members_as_percent_of_their_mean_size": 56.9}, "r²SCAN+rVV10 against rev-vdW-DF2": {"on_each_member's_sign": {"agree": 3, "disagree": 0}, "on_each_pair's_order": {"agree": 2, "disagree": 0, "too_close_to_tell": 1}, "mean_difference": 24.7, "mean_absolute_difference_as_percent_of_the_mean_size": 6.1, "mean_absolute_difference_in_changes_between_members_as_percent_of_their_mean_size": 36.2}, "PBE0-D4 against rev-vdW-DF2": {"on_each_member's_sign": {"agree": 3, "disagree": 0}, "on_each_pair's_order": {"agree": 2, "disagree": 0, "too_close_to_tell": 1}, "mean_difference": -76.3, "mean_absolute_difference_as_percent_of_the_mean_size": 19.0, "mean_absolute_difference_in_changes_between_members_as_percent_of_their_mean_size": 25.9}}}]}